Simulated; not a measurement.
{"formula": "V4Mn3Ga", "space_group": "Pmmm", "property": "Bader charges", "method": {"name": "r²SCAN, with Bader's analysis of the density", "program": "our DFT code", "known_error": "In our tests on over 100 crystals, our DFT code's and VASP's mean charges of an element differed by 0.01 e in the median, and by about 0.3 e at most, in perchlorates, where our DFT code's match a calculation with all the electrons."}, "notes": ["Sites are numbered by element in the order of the structure's list, and are given only where an element's atoms differ by 0.05 e or more.", "A Bader charge is not an oxidation state: in a salt it's usually smaller, and in an alloy it also counts how the atoms share the space.", "Our own script averages the atoms' charges, and gives any maximum of the density on a bond between two like atoms of a non-metal or metalloid to those atoms.", "Electrons between the atoms, as in an electride, count as an atom's unless the density has a maximum there.", "The remaining notes are on the crystal's structure and ground state.", "r²SCAN can give a metal moments that are too large, or that the real one lacks, and can choose the wrong order.", "r²SCAN's large moments on V made several metals' volumes over 5% too large in our tests."], "values": {"mean_charges_e": {"V": 0.62, "Mn": -0.53, "Ga": -0.89}, "charges_of_unlike_sites_e": {"V1": 0.6, "V2": 0.67, "V3": 0.62, "Mn1": -0.6, "Mn2": -0.5}, "mean_basin_volumes_Å3": {"V": 11.9, "Mn": 15.1, "Ga": 17.1}}, "structure": {"cell": {"a": 3.042, "b": 4.253, "c": 8.48}, "sites": [["V", "1a", 0, 0, 0], ["V", "1c", 0, 0, 0.5], ["V", "2r", 0, 0.5, 0.2438], ["Mn", "1f", 0.5, 0.5, 0], ["Mn", "2s", 0.5, 0, 0.2502], ["Ga", "1h", 0.5, 0.5, 0.5]], "relaxed_in": "r²SCAN", "starting_structure": "a calculated one from the Alexandria database"}, "ground_state": {"method": "r²SCAN", "program": "our DFT code", "energy_above_hull_meV_per_atom": 60, "magnetic_order": "ferrimagnetic"}, "run_times": {"this_property": ["Our DFT code, r²SCAN single point with Bader charges (8 atoms, 800 k-points, spin-polarised): 24 s on 16 vCPUs (AMD EPYC)."]}}